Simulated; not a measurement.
{"material": "amorphous Si₆₂Ca₃₈ oxynitride with 22% N", "nominal_atomic_percent": {"Ca": 15.45, "N": 13.05, "O": 46.29, "Si": 25.21}, "how_its_cells_were_made": "The learned potential PET-MAD-S 1.6 cooled 6 melts of about 100 atoms (starting temperature 3800 to 4100 K) at 85 to 90 K/ps, with its pressure corrected to DFT's, to 45% of their starting temperature, and then to 300 K in a few ps. VASP, in r²SCAN+rVV10 without spin, then relaxed each glass's atoms and volume at 0 K. Springs kept the hot anions from pairing. So fast a quench leaves more disorder than a real glass has, and the composition may really crystallise or unmix.", "cell": "Number 5 of 6. One cell's values scatter about the glass's.", "atoms_in_the_cell": {"Ca": 16, "N": 14, "O": 47, "Si": 26}, "structure": {"method": "A learned potential's quench, last relaxed in r²SCAN+rVV10 by our DFT code.", "cubic_cell_side_angstrom": 11.158, "positions_angstrom": {"Ca": [[5.39, 6.2, 3.8], [4.78, 1.27, 7.19], [8.98, 5.54, 3.98], [5.77, 9.26, 2.69], [8.1, 10.63, 0.67], [0.05, 6.04, 1.32], [7.45, 7.36, 6.36], [2.56, 9.83, 8.45], [10.75, 5.37, 8.04], [3.63, 4.44, 1.63], [4.48, 6.7, 9.47], [2.23, 7.62, 4.03], [5.51, 1.55, 3.5], [10.74, 2.26, 5.73], [6.28, 4.19, 6.59], [9.31, 8.18, 9.66]], "N": [[6.05, 0.31, 8.86], [7.52, 9.13, 8.04], [0.91, 0.72, 9.08], [3.26, 9.08, 2.43], [1.57, 7.64, 0.66], [3.24, 8.12, 6.61], [9.79, 10.35, 3.98], [3.36, 10.68, 11.09], [0.99, 0.48, 4.94], [8.16, 2.88, 7.06], [8.73, 1.81, 4.49], [3.85, 0.7, 2.16], [1.0, 10.76, 2.23], [5.32, 1.96, 10.99]], "O": [[8.98, 6.0, 1.7], [5.97, 3.05, 8.91], [8.53, 4.36, 9.34], [0.96, 3.41, 10.02], [8.23, 0.23, 6.6], [7.05, 5.55, 5.09], [4.56, 4.73, 10.7], [1.47, 4.31, 1.27], [3.43, 1.69, 4.82], [8.84, 6.55, 8.14], [7.59, 6.52, 10.57], [7.28, 11.12, 2.94], [1.42, 3.19, 7.56], [3.1, 5.43, 7.86], [9.11, 7.65, 4.74], [0.55, 5.97, 3.65], [0.38, 1.93, 0.93], [2.43, 7.65, 9.22], [6.35, 5.83, 8.27], [0.48, 9.22, 9.63], [6.23, 1.83, 5.61], [9.56, 0.81, 2.05], [2.79, 0.41, 7.02], [3.53, 10.25, 4.93], [3.53, 2.99, 8.95], [10.44, 10.91, 0.0], [1.8, 3.83, 4.78], [4.28, 8.02, 0.21], [2.92, 2.39, 0.29], [9.82, 9.3, 6.57], [10.31, 2.72, 8.4], [3.88, 3.47, 6.44], [4.42, 3.75, 3.7], [3.51, 6.51, 2.3], [8.1, 1.85, 9.8], [5.44, 8.35, 4.84], [0.46, 8.93, 4.53], [6.64, 7.2, 2.01], [8.63, 8.48, 0.65], [5.19, 10.02, 6.9], [1.29, 6.13, 6.23], [9.59, 10.55, 8.83], [3.63, 5.87, 5.24], [10.55, 4.53, 5.58], [11.1, 6.69, 9.9], [5.99, 10.04, 0.5], [4.98, 9.11, 9.3]], "Si": [[3.97, 1.08, 0.52], [0.67, 2.32, 8.84], [8.75, 0.47, 3.49], [1.18, 7.72, 10.2], [1.41, 3.01, 0.37], [0.38, 10.52, 3.88], [2.78, 10.56, 1.85], [7.93, 7.05, 1.04], [7.83, 1.7, 5.92], [8.74, 10.15, 7.47], [8.68, 2.9, 8.61], [2.93, 3.81, 7.72], [2.57, 0.37, 5.44], [7.75, 5.79, 9.1], [3.36, 3.33, 4.83], [0.76, 5.13, 4.98], [9.98, 8.95, 4.96], [4.68, 9.55, 10.89], [6.47, 1.62, 9.69], [3.08, 7.78, 1.35], [4.74, 3.32, 10.03], [11.0, 0.5, 1.35], [6.07, 9.92, 8.3], [4.36, 9.1, 5.8], [11.01, 10.75, 9.63], [2.91, 6.5, 6.53]]}}, "density": {"method": "The volume that VASP's r²SCAN+rVV10 gave after the learned potential's quench.", "known_error": "It was 4% from the measured density (root mean square) in 45 oxide glasses and dense films.", "g_per_cm3": 2.77}, "thermal_conductivity": {"method": "Calculated by the harmonic theory of Allen and Feldman, in r²SCAN+rVV10 without spin, by our plane-wave PAW DFT code. That relaxed the cell's atoms again at its volume, to 0.003 eV/Å, and found its force constants by perturbation theory, at 500 eV and Γ. They were interpolated to 4×4×4 wavevectors, with the long-ranged forces of the Born charges. A mode's diffusivity sums its couplings to the others by the heat flux, and we gave that sum's delta function a Gaussian's standard deviation of 1.3 meV, which is four spacings of the lower half of the modes. The modes have Bose–Einstein statistics, and the structure is frozen at every temperature. Anharmonicity, the long free paths of sound waves, any electrons' heat and a film's interfaces are left out.", "known_error": "It usually reads low, and it failed its check on films. For about 55 bulk oxide glasses at room temperature, it gave a median 0.8 of the measured value, and 0.65 to 1.1 for eight in ten. About a quarter of those were measured as diffusivities, which we multiplied by our own heat capacities. For 19 oxide and nitride films the median was 0.8 too, but that range was 0.5 to 1.6, and it predicted the changes between one laboratory's films no better than assuming none. In–Zn and In–Ga–Zn oxides read 0.45 to 0.75, and no oxide of Hf or Zr could be checked. Other temperatures are nearly unchecked, and the cold values can be much lower still, as Si₃N₄'s was at 100 K.", "at_300_k_w_per_m_k": 0.866, "along_x_y_and_z_at_300_k_w_per_m_k": [0.876, 0.819, 0.903], "by_temperature_w_per_m_k": {"100 K": 0.448, "150 K": 0.619, "200 K": 0.732, "250 K": 0.81, "300 K": 0.866, "400 K": 0.94, "500 K": 0.984, "600 K": 1.01}}, "dielectric_response": {"method": "Perturbation theory in r²SCAN+rVV10 by our DFT code, on a shifted 2×2×2 mesh, with the ions' part from the harmonic modes at Γ. One soft mode can dominate that part in a cell.", "known_error": "These weren't themselves checked against measurements. In 356 oxide cells both constants were a median 2% above those of a method in VASP, whose static constant erred by about 25% against measured oxides. That one was 1.6 to 1.8 times too high for five of nine films with much La or Zr, and only 0.4 to 0.6 of the four highest measured constants, those of Nb₂O₅, SrTa₂O₆, LaLuO₃ and a bismuth borate.", "electronic_dielectric_constant": 2.9, "static_dielectric_constant": 8.0, "mean_born_charges_e": {"Ca": 2.37, "N": -2.13, "O": -1.88, "Si": 3.08}}, "run_times": ["r²SCAN+rVV10 relaxation, perturbation theory with a field and Allen–Feldman sums in our DFT code (103 atoms): 468 s on 16 vCPUs (AMD EPYC)."]}